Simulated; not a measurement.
{"molecule": "B(SMe)3", "what": "The cross section and rate for the ionisation of tris(methanethiolato)borane by electrons, with its polarisability, in the gas", "formula": "C3H9BS3", "ligands": {"SMe": "methanethiolato"}, "about": "Each species is calculated as one molecule in vacuum, in its lowest form found. Molecules are chosen to fill series, and some have never been made.", "series": ["The ions of M(SMe)3, in the gas", "The ions of BX3, in the gas", "The ions of BH₃₋ₙ(SMe)ₙ, in the gas", "The ions of BMe₃₋ₙ(SMe)ₙ, in the gas", "The ions of BCl₃₋ₙ(SMe)ₙ, in the gas"], "method": {"structure": "The lowest form found of the neutral, a singlet, from starts that the learned potential OrbMol-v2 proposed. It was relaxed in ωB97X-D3(BJ), in PySCF.", "cross_section": "The binary-encounter-Bethe (BEB) model of Kim and Rudd (Phys. Rev. A 50, 3954), a formula with no fitted constant, on the binding and kinetic energies of Hartree–Fock orbitals from PySCF 2.15.1. Those are in def2-TZVP. The level with the largest share (95%) of the orbital that ωB97X-D3(BJ)'s ion lacks is moved to ωB97M-V's vertical ionisation energy, as is any that lies above that, and the others keep Hartree–Fock's energies, which are often too deep. The rates depend strongly on those levels, so they're rougher than the peak. It's the total over all the ions that a collision gives, but leaves out excitation followed by autoionisation. Orbitals of like energies are listed together. Atoms beyond Ne have that basis uncontracted, and SBKJC core potentials, after Huo and Kim (Chem. Phys. Lett. 319, 576). Ionisation from those cores is left out.", "on_G₀W₀'s_levels": "The same sum, on ωB97X-D3(BJ)'s orbitals in that basis, with their binding energies from PySCF's G₀W₀ (density-fitted, by analytic continuation), and with no level moved. Each estimates a band of the photoelectron spectrum, without spin–orbit coupling, though beyond about 20 eV a real band often breaks up into satellites. Levels that DFT puts deeper than 40 eV only keep DFT's energies, and are marked so. A level's make-up is Löwdin's, in the free atoms' orbitals.", "dipole_and_polarisability": "ωB97M-V without its VV10 term, in PySCF, with all electrons in x2c-TZVPPall and diffuse functions. The polarisability is the electronic part alone, from the dipole in small static fields."}, "checks_against_measurements": ["On 13 measured peak cross sections of main-group molecules (etchants, CO2 and halides of Si, Ga, Ge and Sn), BEB on Hartree–Fock's levels is off by a mean of 1.54 Å² (20.6%), and it misses the limits that were set beforehand (20% in values, 50% in their differences, and 85% of those with the right sign). Its mean signed error is -9.8%, and its largest is 3.71 Å². Its differences between related molecules are 38% off, and 10 of the 11 that are clearly not zero have the right sign. On those 13, BEB on G₀W₀'s levels is off by 22.7%, and misses the limits too. On 7 more (alcohols, oxides of nitrogen and C2H2), which are too few to judge, the two are off by 12.5% and 20.6%, or 16.1% and 19.5% with a rough value for SiMe4.", "The rates, and the cross sections away from the peak, aren't checked.", "On 240 measured photoelectron bands up to 20 eV, of 50 small closed-shell molecules with no metal (matched in order), G₀W₀ is off by a mean of 0.24 eV (1.6%) and at most 1.0 eV, which passes the limit of 3% that was set beforehand. On 58 measured first bands of closed shells, many with heavy atoms, G₀W₀ is off by a mean of 0.15 eV (1.3%) and at most 0.5 eV, which passes the limit of 3% that was set beforehand. Radicals' aren't checked.", "On 16 measured polarisabilities (of hydrides, halides, three metallocenes and OsO4), ωB97M-V is off by a mean of 0.31 Å³ (3.6%), which passes the limit of 6% that was set beforehand, as do its trends. It had no case like this one, so this counts as unchecked."], "vertical_ionisation_energy_eV": {"ωB97M-V": 8.79, "PBE0-D3(BJ)": 8.53, "r²SCAN-D4": 8.4, "B2GP-PLYP-D3(BJ)": 8.69, "CCSD(T)": 8.85}, "Hartree–Fock_orbitals_[binding_eV,kinetic_eV,electrons]": [[9.4, 20.2, 4, "moved to the ionisation energy"], [11.3, 24.4, 4], [11.4, 19.5, 2], [12.4, 23.6, 2], [14.1, 26.7, 4], [15.1, 28.5, 2], [16.0, 24.7, 6], [16.4, 23.5, 4], [17.3, 24.2, 2], [23.3, 23.4, 4], [24.3, 29.4, 2], [28.1, 23.7, 4], [29.1, 19.3, 2], [208.2, 296.7, 2], [306.3, 436.0, 6]], "BEB_cross_section_Å²": {"10 eV": 0.57, "12 eV": 1.72, "15 eV": 4.26, "20 eV": 9.13, "30 eV": 15.8, "50 eV": 20.8, "70 eV": 21.4, "100 eV": 20.3, "200 eV": 15.5, "500 eV": 8.83, "1000 eV": 5.28}, "its_peak": {"eV": 66, "Å²": 21.5}, "BEB_rate_coefficient_for_Maxwellian_electrons_m³_per_s": {"kT = 2 eV": {"value": 8.9e-16, "with_the_methods'_highest_and_lowest_ionisation_energies": [8.6e-16, 1.1e-15]}, "kT = 3 eV": {"value": 6.1e-15, "with_the_methods'_highest_and_lowest_ionisation_energies": [6e-15, 6.9e-15]}, "kT = 5 eV": {"value": 3.5e-14, "with_the_methods'_highest_and_lowest_ionisation_energies": [3.4e-14, 3.7e-14]}, "kT = 10 eV": {"value": 1.6e-13, "with_the_methods'_highest_and_lowest_ionisation_energies": [1.6e-13, 1.7e-13]}}, "on_G₀W₀'s_levels": {"G₀W₀_levels_[binding_eV,kinetic_eV,electrons,make-up]": [[9.0, 20.7, 4, "93% S 3p"], [10.7, 24.9, 4, "70% S 3p"], [10.8, 20.4, 2, "55% S 3p, 27% B 2p"], [11.7, 24.1, 2, "63% S 3p"], [13.3, 27.3, 4, "39% C 2p, 33% S 3p"], [14.1, 29.2, 2, "49% C 2p, 30% H 1s"], [14.9, 24.9, 6, "56% C 2p, 31% H 1s"], [15.3, 23.4, 4, "49% C 2p, 23% H 1s"], [15.8, 24.7, 2, "34% S 3p, 34% C 2p"], [20.4, 24.6, 4, "32% S 3s, 21% H 1s"], [21.4, 30.7, 2, "31% C 2s, 24% H 1s"], [24.1, 23.4, 4, "32% S 3s, 32% C 2s"], [24.7, 19.1, 2, "43% S 3s, 22% C 2s"], [187.5, 296.3, 2, "99% B 1s", "DFT's"], [280.3, 435.5, 6, "99% C 1s", "DFT's"]], "BEB_cross_section_Å²": {"10 eV": 0.455, "12 eV": 1.87, "15 eV": 4.79, "20 eV": 10.4, "30 eV": 17.9, "50 eV": 23.1, "70 eV": 23.6, "100 eV": 22.3, "200 eV": 16.9, "500 eV": 9.55, "1000 eV": 5.7}, "its_peak": {"eV": 64, "Å²": 23.7}, "BEB_rate_coefficient_for_Maxwellian_electrons_m³_per_s": {"kT = 2 eV": 9.4e-16, "kT = 3 eV": 6.7e-15, "kT = 5 eV": 3.9e-14, "kT = 10 eV": 1.8e-13}, "agreement": "Its first level, at 8.97 eV, is 2% above ωB97M-V's vertical ionisation energy. Its peak is 10% above that on Hartree–Fock's levels, and its rate at kT = 3 eV is 10% above theirs."}, "in_ωB97M-V": {"dipole_moment_D": 0.01, "mean_polarisability_Å³": 17.5}, "atoms_in_ωB97X-D3(BJ)_Å": "B 0.000 0.000 0.000; C -0.870 2.165 1.600; S 0.622 1.418 0.910; H -1.555 2.479 0.802; H -1.383 1.464 2.271; H -0.552 3.046 2.172; C -1.885 -1.829 -1.050; S -1.762 -0.345 -0.030; H -1.504 -1.640 -2.063; H -1.331 -2.662 -0.598; H -2.950 -2.091 -1.108; C 2.754 -0.331 -0.556; S 1.140 -1.074 -0.878; H 3.500 -0.948 -1.072; H 2.973 -0.323 0.520; H 2.798 0.694 -0.948", "run_times": ["ωB97X-D3(BJ) relaxations of a neutral species, with its vibrations, and its single points in four functionals and with spin–orbit coupling, and its ions at that structure, its Hartree–Fock orbitals and its dipole in small fields, in PySCF (16 atoms): 677 s on 8 vCPUs (AMD EPYC).", "ωB97X-D3(BJ) single points of a neutral and its cation, with the neutral's Hartree–Fock orbitals and G0W0 levels, in PySCF (16 atoms): 113 s on 8 vCPUs (AMD EPYC)."]}